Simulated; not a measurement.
{"formula": "Pd3Sb2S2", "space_group": "I2_13", "property": "optical response and colour of a metal", "method": {"name": "r²SCAN", "program": "dft", "known_error": "In our tests on 21 metals, its reflectance near 633 nm missed the measured one by 4 percentage points in the median, but by 19 to 28 in copper, TiN and AuAl₂, and in an earlier test by 38 in VN."}, "notes": ["The spectrum is that of independent particles, without local fields or spin–orbit coupling. The free electrons' damping isn't calculated, but taken as 0.1 eV. The transitions between bands are smeared by 0.1 eV, and their lifetimes, which would smooth peaks and dips, are left out.", "A reflectance is a flat surface's at normal incidence, and the colour is that of its mirror reflection in daylight. They and ε are means over polarisations. The film is free-standing and has that mean ε, and the sunlight is AM1.5G. The sphere is far smaller than the wavelength, and a value for a range is a mean over photon energy.", "The lowest plasmon is taken as the first energy at which ε₁ rises through zero with an ε₂ under 2, or under 5 if that zero is sharp. The strongest peak of energy loss can lie far higher. Over 8 eV ε₁ often grazes zero, so the plasmon can be many eV wide, and another zero could have counted. Its energy hasn't been tested against measurement."], "values": {"unscreened_plasma_energy_of_free_electrons_eV": 3.28, "lowest_plasmon_eV": 18.94, "interband_onset_eV": null, "reflectance_percent": {"450 nm": 49, "550 nm": 51, "633 nm": 54, "650 nm": 55}, "permittivity_at_633_nm": {"ε1": -2.4, "ε2": 17}, "interband_ε2": {"0.5 eV": 68, "0.75 eV": 57, "1 eV": 42, "1.25 eV": 36, "1.5 eV": 25, "2 eV": 17, "3 eV": 13, "5 eV": 5.4}, "plasmonic_quality_−ε1/ε2_at_633_nm": 0.14, "colour_CIELAB": {"L*": 77, "a*": 2, "b*": 3, "C*": 3}, "sunlight_absorbed_by_an_opaque_piece_percent": 41, "daylight_through_a_10_nm_film_percent": 28, "absorption_of_a_small_sphere_in_water_um2_per_um3": {"400 to 700 nm": 18, "700 to 1350 nm": 5.2}, "mean_interband_ε2_from_800_to_2500_nm": 44}, "structure": {"cell": {"a": 8.246}, "sites": [["Pd", "12b", 0.2899, 0, 0.25], ["Sb", "8a", 0.0116, 0.0116, 0.0116], ["S", "8a", 0.2819, 0.2819, 0.2819]], "relaxed_in": "r²SCAN", "starting_structure": "a guess, made by putting other elements into another crystal's structure, and relaxing or resizing it with learned potentials"}, "ground_state": {"method": "r²SCAN", "program": "dft", "energy_above_hull_meV_per_atom": 89, "magnetic_order": "none"}, "notes_on_the_results": {"notes": ["The mean ε₁ first rises through zero at 0.33 eV, but with an ε₂ of 70 that is too damped to count as a plasmon. The lowest zero that is sharp, or has little loss, is the plasmon at 18.94 eV.", "Up to 8 eV, the mean ε₂ of the transitions between bands has a local peak of 67 at 0.5 eV. It is already over 1 at 0.3 eV, the lowest energy that is looked at, so no onset is given. A clear window, in which it stays under 1 just above the plasmon, is looked for only where the plasmon lies under 5 eV.", "The absorption of a small sphere of it in water has no strong, clear peak between 0.5 and 5 eV, but rises to 73 μm² per μm³ by 5 eV. The sphere's plasmon needs ε₁ near −3.5 and a small ε₂."]}, "run_times": {"this_property": ["r²SCAN single point with independent-particle optics (14 atoms, 6×6×6 k-mesh, 208 bands, k·p interpolation between the k-points): 1.9 min on 4 vCPUs (AMD EPYC)."]}}